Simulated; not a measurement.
{"formula": "NaCeNiSe3", "space_group": "P2_1/m", "property": "band gap", "method": {"name": "HSE06, without phonons or spin–orbit coupling", "program": "dft", "known_error": "In our tests on 44 magnetic insulators of 3d metals, HSE06 missed the measured gap, mostly an edge of absorption, by 0.7 eV on average, and was usually too wide."}, "notes": ["The least direct gap is taken within one spin.", "HSE06's band edges were sought on its k-mesh, at points where the ground state's bands lie at or near their edges, and where its own levels pointed to a narrower gap. So a place that symmetry doesn't fix is usually taken from those bands, and is only rough.", "HSE06 can open a false gap in a magnetic chalcogenide, pnictide or intermetallic compound of V, Cr, Fe, Co or Ni that is really a metal, or make a real gap far too wide: in one of our tests three times the measured one.", "Coordinates of k are in the reciprocal axes of the conventional cell.", "The remaining notes are on the crystal's structure and ground state.", "r²SCAN leaves the 4f electron of trivalent Ce at the Fermi level, which can make an insulator a metal. A partly filled 4f shell has several states in r²SCAN, and a calculation can end in one that is up to 0.1 eV per atom above the lowest.", "Without a U, r²SCAN+rVV10 can turn an insulating sulfide or selenide with moments into a metal, as r²SCAN did GaV₄S₈ in our tests, though most such metals had no gap in HSE06 either.", "r²SCAN+rVV10 can give a metal moments that are too large, or that the real one lacks, and can choose the wrong order."], "caution": "The crystal's structure or ground state is in some doubt; see the notes after the results.", "structure": {"cell": {"a": 8.401, "b": 4.084, "c": 9.073, "beta": 100.83}, "sites": [["Na", "2e", 0.1772, 0.25, 0.2115], ["Ce", "2e", 0.671, 0.25, 0.1681], ["Ni", "2e", 0.0807, 0.25, 0.5805], ["Se", "2e", 0.0915, 0.25, 0.8484], ["Se", "2e", 0.5774, 0.25, 0.8381], ["Se", "2e", 0.7958, 0.25, 0.4903]], "relaxed_in": "r²SCAN+rVV10", "starting_structure": "a calculated one from the Alexandria database"}, "values": {"band_gap_eV": 0.24, "gap_type": "indirect", "valence_top_at": "zone-boundary point k = (0, 0, 0.5)", "conduction_bottom_at": "zone-boundary point k = (0.5, 0.5, −0.5)", "least_direct_gap_eV": 0.56, "least_direct_gap_at": "near k = (0, 0.41, 0.5)"}, "ground_state": {"method": "r²SCAN+rVV10", "program": "dft", "energy_above_hull_meV_per_atom": 109, "band_gap_eV": 0.0, "magnetic_order": "ferromagnetic", "kind_of_order_is_decided_in_this_method": false}, "notes_on_the_results": {"notes": ["Both edges belong to the minority spin.", "The moments change markedly in HSE06: one on Ce is 0.88 μB and has turned over, against 0.72 μB in r²SCAN+rVV10.", "The remaining notes are on the crystal's structure and ground state.", "The magnetic order is undecided, since the lowest states are too close to rank with confidence."]}, "run_times": {"this_property": ["HSE06 single point with band energies, 5 runs (12 atoms, 48 k-points, spin-polarised): from 16 min (bands at 10 k-points) to 68 min (bands at 8 k-points) on 16 vCPUs (Intel Xeon), summing to 3.9 h.", "PBEsol+U single point, 2 runs (12 atoms, 12 k-points, spin-polarised): 48 to 66 s each on 4 vCPUs (Intel Xeon).", "PBEsol+U search for the lowest filling of the orbitals (12 atoms, 12 k-points, spin-polarised, light settings): 68 s on 4 vCPUs (Intel Xeon).", "Together these used 63 vCPU-hours."]}}